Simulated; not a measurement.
{"formula": "Ba2SnSbSe5", "space_group": "Cmc2_1", "property": "Mössbauer parameters", "of": {"nucleus": "119Sn"}, "method": {"name": "r²SCAN+rVV10", "program": "dft", "known_error": "In our tests its isomer shifts missed 27 measured ones by 0.12 mm/s on average, and its splittings were typically a quarter off, and too large for tin(II)."}, "notes": ["The parameters are for atoms at rest. Velocities are for the γ ray of 23.87 keV. The splitting has the sign of eQVzz, for the excited level's tabulated quadrupole moment Q of −132 mb (Stone, IAEA, INDC(NDS)-0833, 2021).", "The isomer shift is against CaSnO₃ or SnO₂, from the density at the nucleus by a straight line that is fitted to the measured shifts of 27 sites. How well it ranks similar crystals hasn't been tested.", "Spin–orbit coupling is left out, which can move the gradients at and beside Sn and Sb. In our tests it moved some heavy elements' by next to nothing, and Bi's in Bi₂Se₃ by over half.", "Where the asymmetry is near 1, the signs and Vzz's axis say little."], "structure": {"cell": {"a": 4.647, "b": 18.718, "c": 12.581}, "sites": [["Ba", "4a", 0, 0.1148, 0], ["Ba", "4a", 0, 0.126, 0.3817], ["Sn", "4a", 0, 0.4404, 0.2368], ["Sb", "4a", 0, 0.2187, 0.665], ["Se", "4a", 0, 0.0402, 0.6462], ["Se", "4a", 0, 0.2865, 0.0279], ["Se", "4a", 0, 0.3107, 0.3238], ["Se", "4a", 0, 0.3562, 0.6883], ["Se", "4a", 0, 0.4976, 0.9196]], "relaxed_in": "r²SCAN+rVV10", "starting_structure": "a calculated one from the Alexandria database"}, "values": {"sites": {"Sn": {"isomer_shift_mm_per_s": 2.38, "quadrupole_splitting_mm_per_s": 0.81, "Vzz_1e21_V_per_m2": -8.63, "asymmetry": 0.9, "Vzz_axis": "at 22° to its shortest bond (to Se)"}}}, "ground_state": {"method": "r²SCAN+rVV10", "program": "dft", "energy_above_hull_meV_per_atom": 35, "magnetic_order": "none"}, "notes_on_the_results": {"notes": ["By Löwdin's projections, Sn's valence shell holds 1.48 s and 2.03 p electrons, of which the p orbital along the axis of Vzz holds 0.72 electrons, and the two across it 0.65 each on average. These counts move charge from anions to cations, so they compare only between sites with like neighbours, and to about 0.03 electron. In our tests an imbalance of under 0.2 electron followed the gradient poorly. In a few test crystals an s electron was worth about +3.6 mm/s of shift, and a p electron −0.4."]}, "run_times": {"this_property": ["r²SCAN+rVV10 single point with electric field gradients, 2 runs (18 atoms): 60 s (180 k-points) and 73 s (432 k-points) on 16 vCPUs (AMD EPYC).", "r²SCAN+rVV10 single point (18 atoms, 180 k-points): 59 s on 16 vCPUs (AMD EPYC).", "Together these used 51 vCPU-minutes."]}}